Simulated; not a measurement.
{"series": "Ions by the loss of S from RuSₙ, in the gas", "what_changes": "the number of S ligands, n", "about": "These values are gathered from the members' own records, and the series may have further members that aren't given here. A pair of members is compared in the methods that have both. The methods disagree on it if two put it in opposite orders, each by more than any stated margin, and it's otherwise too close to tell if one is within that margin. Signs are counted likewise. A percentage is null where the mean size is within the margin. Agreement between methods doesn't show that they're right.", "quantities": [{"quantity": "the threshold at 0 K of dissociative attachment, with the electron on what is lost, in eV", "methods_and_checks": ["A threshold is the least energy that an electron has to bring for the parts at rest, with no barrier or resonance calculated, and a negative one means that the step gives out energy. Single points in PySCF, in a triple-zeta basis with diffuse functions (quadruple zeta for CCSD(T)), on ωB97X-D3(BJ) structures, with a shared spin–orbit shift and, unless the value is vertical, zero-point energy. A member may never have been made. Each ion has the lowest form that any start reached. Other isomers weren't searched for, and may lie lower. Thresholds of attachment aren't checked against measurements."], "members": [{"member": "e⁻ + RuS → Ru + S⁻", "note": "One determinant may give only part of the spin–orbit lowering of the free Ru, so thresholds that produce it may be too high.", "ωB97M-V": 1.8, "PBE0-D3(BJ)": 1.94, "r²SCAN-D4": 2.24, "B2GP-PLYP-D3(BJ)": 2.08, "CCSD(T)": 1.96}, {"member": "e⁻ + RuS2 → RuS + S⁻", "note": "ωB97M-V is 0.55 eV from CCSD(T) for this value, so the main value is unsure. CCSD(T) is unsure, since its triples move it by 0.78 eV for this value. Its own record has more doubts.", "ωB97M-V": 1.27, "PBE0-D3(BJ)": 1.47, "r²SCAN-D4": 1.87, "B2GP-PLYP-D3(BJ)": 1.95, "CCSD(T)": 1.82}, {"member": "e⁻ + RuS3 → RuS2 + S⁻", "note": "ωB97M-V is 0.53 eV from CCSD(T) for this value, so the main value is unsure. CCSD(T) is unsure, since its triples move it by 0.68 eV for this value. Its own record has more doubts.", "ωB97M-V": 1.53, "PBE0-D3(BJ)": 1.76, "r²SCAN-D4": 2.05, "B2GP-PLYP-D3(BJ)": 2.75, "CCSD(T)": 2.06}], "agreement": {"margin": 0.05, "all methods": {"on_each_member's_sign": {"agree": 3, "disagree": 0}, "on_each_pair's_order": {"agree": 2, "disagree": 1}}, "PBE0-D3(BJ) against ωB97M-V": {"on_each_member's_sign": {"agree": 3, "disagree": 0}, "on_each_pair's_order": {"agree": 3, "disagree": 0}, "mean_difference": 0.19, "mean_absolute_difference_as_percent_of_the_mean_size": 12.4, "mean_absolute_difference_in_changes_between_members_as_percent_of_their_mean_size": 17.0}, "r²SCAN-D4 against ωB97M-V": {"on_each_member's_sign": {"agree": 3, "disagree": 0}, "on_each_pair's_order": {"agree": 3, "disagree": 0}, "mean_difference": 0.52, "mean_absolute_difference_as_percent_of_the_mean_size": 33.9, "mean_absolute_difference_in_changes_between_members_as_percent_of_their_mean_size": 30.2}, "B2GP-PLYP-D3(BJ) against ωB97M-V": {"on_each_member's_sign": {"agree": 3, "disagree": 0}, "on_each_pair's_order": {"agree": 2, "disagree": 1}, "mean_difference": 0.727, "mean_absolute_difference_as_percent_of_the_mean_size": 47.4, "mean_absolute_difference_in_changes_between_members_as_percent_of_their_mean_size": 177.4}, "CCSD(T) against ωB97M-V": {"on_each_member's_sign": {"agree": 3, "disagree": 0}, "on_each_pair's_order": {"agree": 2, "disagree": 1}, "mean_difference": 0.413, "mean_absolute_difference_as_percent_of_the_mean_size": 27.0, "mean_absolute_difference_in_changes_between_members_as_percent_of_their_mean_size": 73.6}}}, {"quantity": "the threshold at 0 K of dissociative ionisation, in eV", "methods_and_checks": ["A threshold is the least energy that an electron has to bring for the parts at rest, with no barrier or resonance calculated, and a negative one means that the step gives out energy. Single points in PySCF, in a triple-zeta basis with diffuse functions (quadruple zeta for CCSD(T)), on ωB97X-D3(BJ) structures, with a shared spin–orbit shift and, unless the value is vertical, zero-point energy. A member may never have been made. Each ion has the lowest form that any start reached. Other isomers weren't searched for, and may lie lower. The check that follows covers only the members that are marked as within it. On 16 measured thresholds of dissociative ionisation (of halomethanes, three hydrides and three carbonyls), ωB97M-V is off by a mean of 0.25 eV (2.1%), which passes the limit of 3% that was set beforehand, as do its trends."], "members": [{"member": "e⁻ + RuS → Ru⁺ + S + 2 e⁻", "note": "ωB97M-V is 0.40 eV from CCSD(T) for this value, so the main value is unsure. CCSD(T) is unsure, since its triples move it by 0.67 eV for this value. Its own record has more doubts.", "ωB97M-V": 10.81, "PBE0-D3(BJ)": 11.32, "r²SCAN-D4": 11.88, "B2GP-PLYP-D3(BJ)": 11.23, "CCSD(T)": 11.2}, {"member": "e⁻ + RuS2 → RuS⁺ + S + 2 e⁻", "note": "ωB97M-V is 0.39 eV from CCSD(T) for this value, so the main value is unsure. CCSD(T) is unsure, since its triples move it by 1.04 eV for this value. Its own record has more doubts.", "ωB97M-V": 11.74, "PBE0-D3(BJ)": 11.85, "r²SCAN-D4": 12.36, "B2GP-PLYP-D3(BJ)": 12.37, "CCSD(T)": 12.13}, {"member": "e⁻ + RuS3 → RuS2⁺ (rearranged) + S + 2 e⁻", "note": "RuS2⁺ has 1 new S–S contact at a bonding distance (1.92 Å). So this value isn't comparable with an intact ion's. ωB97M-V is 1.26 eV from CCSD(T) for this value, so the main value is unsure. CCSD(T) is unsure, since its triples move it by 1.46 eV for this value. Its own record has more doubts.", "ωB97M-V": 11.02, "PBE0-D3(BJ)": 11.52, "r²SCAN-D4": 12.42, "B2GP-PLYP-D3(BJ)": 13.16, "CCSD(T)": 12.28}], "agreement": {"margin": 0.05, "all methods": {"on_each_member's_sign": {"agree": 3, "disagree": 0}, "on_each_pair's_order": {"agree": 2, "disagree": 1}}, "PBE0-D3(BJ) against ωB97M-V": {"on_each_member's_sign": {"agree": 3, "disagree": 0}, "on_each_pair's_order": {"agree": 3, "disagree": 0}, "mean_difference": 0.373, "mean_absolute_difference_as_percent_of_the_mean_size": 3.3, "mean_absolute_difference_in_changes_between_members_as_percent_of_their_mean_size": 43.0}, "r²SCAN-D4 against ωB97M-V": {"on_each_member's_sign": {"agree": 3, "disagree": 0}, "on_each_pair's_order": {"agree": 2, "disagree": 1}, "mean_difference": 1.03, "mean_absolute_difference_as_percent_of_the_mean_size": 9.2, "mean_absolute_difference_in_changes_between_members_as_percent_of_their_mean_size": 83.9}, "B2GP-PLYP-D3(BJ) against ωB97M-V": {"on_each_member's_sign": {"agree": 3, "disagree": 0}, "on_each_pair's_order": {"agree": 2, "disagree": 1}, "mean_difference": 1.06, "mean_absolute_difference_as_percent_of_the_mean_size": 9.5, "mean_absolute_difference_in_changes_between_members_as_percent_of_their_mean_size": 184.9}, "CCSD(T) against ωB97M-V": {"on_each_member's_sign": {"agree": 3, "disagree": 0}, "on_each_pair's_order": {"agree": 2, "disagree": 1}, "mean_difference": 0.68, "mean_absolute_difference_as_percent_of_the_mean_size": 6.1, "mean_absolute_difference_in_changes_between_members_as_percent_of_their_mean_size": 93.5}}}, {"quantity": "the threshold at 0 K of dissociative attachment, with the electron on what remains, in eV", "methods_and_checks": ["A threshold is the least energy that an electron has to bring for the parts at rest, with no barrier or resonance calculated, and a negative one means that the step gives out energy. Single points in PySCF, in a triple-zeta basis with diffuse functions (quadruple zeta for CCSD(T)), on ωB97X-D3(BJ) structures, with a shared spin–orbit shift and, unless the value is vertical, zero-point energy. A member may never have been made. Each ion has the lowest form that any start reached. Other isomers weren't searched for, and may lie lower. Thresholds of attachment aren't checked against measurements."], "members": [{"member": "e⁻ + RuS → Ru⁻ + S", "note": "One determinant may give only part of the spin–orbit lowering of the free Ru⁻, so thresholds that produce it may be too high.", "ωB97M-V": 2.98, "PBE0-D3(BJ)": 3.23, "r²SCAN-D4": 3.53, "B2GP-PLYP-D3(BJ)": 3.22, "CCSD(T)": 2.96}, {"member": "e⁻ + RuS2 → RuS⁻ + S", "note": "ωB97M-V is 0.38 eV from CCSD(T) for this value, so the main value is unsure. CCSD(T) is unsure, since its triples move it by 0.71 eV for this value. Its own record has more doubts.", "ωB97M-V": 1.75, "PBE0-D3(BJ)": 2.03, "r²SCAN-D4": 2.4, "B2GP-PLYP-D3(BJ)": 2.47, "CCSD(T)": 2.13}, {"member": "e⁻ + RuS3 → RuS2⁻ + S", "note": "The methods disagree on the spin of RuS2⁻: the doublet is lower in B2GP-PLYP-D3(BJ), by up to 0.05 eV. The relaxed RuS2⁻ is taken as the quartet in every method. ωB97M-V is 0.66 eV from CCSD(T) for this value, so the main value is unsure. Its own record has more doubts.", "ωB97M-V": 0.97, "PBE0-D3(BJ)": 1.17, "r²SCAN-D4": 1.6, "B2GP-PLYP-D3(BJ)": 2.45, "CCSD(T)": 1.63}], "agreement": {"margin": 0.05, "all methods": {"on_each_member's_sign": {"agree": 3, "disagree": 0}, "on_each_pair's_order": {"agree": 2, "disagree": 0, "too_close_to_tell": 1}}, "PBE0-D3(BJ) against ωB97M-V": {"on_each_member's_sign": {"agree": 3, "disagree": 0}, "on_each_pair's_order": {"agree": 3, "disagree": 0}, "mean_difference": 0.243, "mean_absolute_difference_as_percent_of_the_mean_size": 12.8, "mean_absolute_difference_in_changes_between_members_as_percent_of_their_mean_size": 4.0}, "r²SCAN-D4 against ωB97M-V": {"on_each_member's_sign": {"agree": 3, "disagree": 0}, "on_each_pair's_order": {"agree": 3, "disagree": 0}, "mean_difference": 0.61, "mean_absolute_difference_as_percent_of_the_mean_size": 32.1, "mean_absolute_difference_in_changes_between_members_as_percent_of_their_mean_size": 5.0}, "B2GP-PLYP-D3(BJ) against ωB97M-V": {"on_each_member's_sign": {"agree": 3, "disagree": 0}, "on_each_pair's_order": {"agree": 2, "disagree": 0, "too_close_to_tell": 1}, "mean_difference": 0.813, "mean_absolute_difference_as_percent_of_the_mean_size": 42.8, "mean_absolute_difference_in_changes_between_members_as_percent_of_their_mean_size": 61.7}, "CCSD(T) against ωB97M-V": {"on_each_member's_sign": {"agree": 3, "disagree": 0}, "on_each_pair's_order": {"agree": 3, "disagree": 0}, "mean_difference": 0.34, "mean_absolute_difference_as_percent_of_the_mean_size": 18.6, "mean_absolute_difference_in_changes_between_members_as_percent_of_their_mean_size": 33.8}}}]}